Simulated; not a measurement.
{"formula": "FeCoSi2", "space_group": "P2_1", "property": "electric field gradients and quadrupole couplings", "method": {"name": "r²SCAN", "program": "dft", "known_error": "In our tests on 74 crystals, none a known magnet or with a U, 83 quadrupole couplings lay typically 10% from the measured ones, but small ones can be far off, and in four salts with nearly degenerate d orbitals Fe's Mössbauer splittings were mostly 1.6 to 3 times too large."}, "notes": ["The gradients are for atoms at rest. Vzz is the tensor's principal value of largest size. A coupling is the size of eQVzz/h, for the isotope's tabulated quadrupole moment Q (Stone, IAEA, INDC(NDS)-0833, 2021). A site's number counts its element's sites in the structure's order.", "The gradients are those of the magnetic state, whose order, uneven filling of the orbitals or slight distortion can give a site a gradient or an asymmetry that the structure's symmetry forbids. Where it makes a site's atoms differ, the largest is given. An NQR line leaves out the hyperfine field of that order, which would split it.", "The remaining notes are on the crystal's structure and ground state.", "r²SCAN can give a metal moments that are too large, or that the real one lacks, and can choose the wrong order."], "caution": "Some of these results are doubtful; see the notes after them.", "structure": {"cell": {"a": 4.407, "b": 4.405, "c": 4.409, "beta": 90.22}, "sites": [["Fe", "2a", 0.1415, 0, 0.3872], ["Co", "2a", 0.3626, 0.2793, 0.8924], ["Si", "2a", 0.1563, 0.7995, 0.9045], ["Si", "2a", 0.3416, 0.4836, 0.4113]], "relaxed_in": "r²SCAN", "starting_structure": "a calculated one from the Materials Project"}, "values": {"sites": {"Fe": {"Vzz_1e21_V_per_m2": 2.81, "asymmetry": 0.15}, "Co": {"Vzz_1e21_V_per_m2": 4.05, "asymmetry": 0.15, "Vzz_axis": "towards a neighbouring Si", "isotope": "59Co", "quadrupole_coupling_size_MHz": 41.1, "highest_NQR_line_MHz": 8.8}, "Si1": {"Vzz_1e21_V_per_m2": -3.51, "asymmetry": 0.32}, "Si2": {"Vzz_1e21_V_per_m2": -2.45, "asymmetry": 0.48}}}, "ground_state": {"method": "r²SCAN", "program": "dft", "energy_above_hull_meV_per_atom": 0, "magnetic_order": "ferromagnetic"}, "notes_on_the_results": {"notes": ["By Löwdin's projections, Co's d orbitals hold 8.04 electrons, and dxy + dx²−y² − (dxz + dyz)/2 − dz² is +0.11, with z along the axis of Vzz. These counts move charge from anions to cations, so they compare only between sites with like neighbours, and to about 0.03 electron. A positive imbalance makes Vzz more positive, but uneven p orbitals, which aren't counted, often outweigh it.", "At Fe, Si1 and Si2, a coarser mesh of k-points may change the gradient by up to a quarter, or by 0.04 × 10²¹ V/m² where it is small."]}, "run_times": {"this_property": ["r²SCAN single point with electric field gradients, 2 runs (8 atoms, spin-polarised): 1.8 min (2,000 k-points) and 2.7 min (4,394 k-points) on 16 vCPUs (AMD EPYC).", "r²SCAN single point (8 atoms, 1,008 k-points, spin-polarised): 54 s on 16 vCPUs (AMD EPYC).", "Together these used 87 vCPU-minutes."]}}